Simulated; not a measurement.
{"formula": "K3NaTc2O8", "space_group": "C2/m", "property": "relaxed structure and formation energy", "method": {"name": "r²SCAN", "program": "dft", "known_error": "On oxides and halides in our tests, it missed measured formation enthalpies by 0.07 eV per atom and volumes by 1% on average. Its competing phases and elements may have used any of our builds. Put on one zero, their energies agreed within 0.13 meV per atom in nine of ten, but about one magnetic run in fifty ended in another state."}, "notes": ["A learned potential took the relaxation's first steps, and DFT finished it. No distortion of lower symmetry was looked for, except any that an order of spins or orbitals brings, so the crystal may be unstable against one.", "The hull is built from a list of measured and predicted phases of these elements, in the same method. Most of those were relaxed by a learned potential and then loosely by DFT, which in a few left the potential's cell as it was.", "In our tests the cohesive energies of 22 transition metals missed by 0.4 eV per atom on average, and a compound carries its elements' errors in proportion.", "The density takes Tc's mass number as 98.", "A label such as K1 counts that element's sites, in the structure's order.", "The formation energy is relative to bcc K, bcc Na, hcp Tc and O₂ molecules.", "Our list of phases has no other structure of this formula, so none was compared.", "Technetium has no stable isotope, so this crystal is radioactive.", "Its gap is called direct or indirect in the zone of the magnetic cell, which is twice as large as the crystal's primitive cell and folds its bands.", "r²SCAN can choose the wrong magnetic order, or give one to a crystal that really has none."], "caution": "Some of these results are doubtful; see the notes after them.", "values": {"formation_energy_eV_per_atom": -1.832, "energy_above_hull_meV_per_atom": 12, "cohesive_energy_eV_per_atom": 4.61, "band_gap_eV": 0.15, "gap_is_direct": true, "least_direct_gap_eV": 0.15, "density_g_per_cm3": 3.3, "volume_Å3_per_atom": 16.68, "magnetic_order": "antiferromagnetic", "kind_of_order_is_decided_in_this_method": false, "net_moment_μB_per_formula_unit": 0.0, "dimensions_of_bonding": 3, "is_polar": false, "nearest_neighbours_Å": {"Tc–O": 1.75, "Na–O": 2.35, "K–O": 2.54}, "neighbours": {"K1": "12 O (6 at 2.91 to 2.93 and 6 at 3.29 to 3.52 Å)", "K2": "10 O (1 at 2.54 and 9 at 2.96 to 3.11 Å)", "Na": "6 O (2 at 2.35 and 4 at 2.36 Å) [NaO₆ octahedron, angles 82 to 98°]", "Tc": "4 O (1 at 1.75, 2 at 1.77 and 1 at 1.78 Å) [TcO₄ tetrahedron, angles 104 to 115°]", "O1 and O3": "1 Tc at 1.77 to 1.78 Å, 1 Na at 2.35 to 2.36 Å and 4 K at 2.91 to 3.11 Å", "O2": "1 Tc at 1.75 Å and 4 K (1 at 2.54, 1 at 3.29 and 2 at 3.52 Å)"}, "shortest_distances_of_other_pairs_Å": {"K–Tc": 3.34, "K–Na": 3.61}, "lowest_mixture_of_other_formulas": [{"formula": "K2TcO4", "space_group": "C2/m", "share_of_atoms": 0.4, "formation_energy_eV_per_atom": -1.853, "structure_is_by_analogy": true}, {"formula": "K3Tc2O8", "space_group": "R-3m", "share_of_atoms": 0.371, "formation_energy_eV_per_atom": -1.864, "structure_is_by_analogy": true}, {"formula": "KNa3TcO5", "space_group": "C2/m", "share_of_atoms": 0.143, "formation_energy_eV_per_atom": -1.782, "structure_is_by_analogy": true}, {"formula": "Na2TcO3", "space_group": "C2/m", "share_of_atoms": 0.086, "formation_energy_eV_per_atom": -1.815, "structure_is_by_analogy": true}], "energy_above_that_mixture_meV_per_atom": 12}, "structure": {"cell": {"a": 10.298, "b": 5.955, "c": 7.616, "beta": 90.1}, "sites": [["K", "2a", 0, 0, 0], ["K", "4i", 0.3331, 0, 0.3519], ["Na", "2c", 0, 0, 0.5], ["Tc", "4i", 0.3341, 0, 0.7902], ["O", "4i", 0.1753, 0, 0.698], ["O", "4i", 0.319, 0, 0.0184], ["O", "8j", 0.0838, 0.2656, 0.3001]], "relaxed_in": "r²SCAN", "before_relaxation": {"source": "a calculated one from the Alexandria database", "space_group": "P-3m1", "cell": {"a": 6.098, "c": 7.775}, "sites": [["K", "1a", 0, 0, 0], ["K", "2d", "1/3", "2/3", 0.3434], ["Na", "1b", 0, 0, 0.5], ["Tc", "2d", "1/3", "2/3", 0.7846], ["O", "2d", "1/3", "2/3", 0.0125], ["O", "6i", 0.1757, 0.8243, 0.697]]}}, "notes_on_the_results": {"notes": ["The crystal's relaxation began in space group P-3m1 with 14 atoms in the primitive cell, and didn't keep that symmetry.", "Through its 6 O, Na shares corners with 6 Tc. Through its 4 O, Tc shares corners with 3 Na. That count leaves out K.", "The magnetic order is undecided, since the lowest states are too close to rank with confidence.", "The starting structure's symmetry leaves electrons in a partly filled degenerate level, so strains that split it were tried too, and led to this state.", "Without a U, the gap in r²SCAN of a compound with moments on an open d shell can be several times too narrow."]}, "run_times": {"relaxation_and_ground_state": ["The learned potential PET-MAD, first guess at the structure, which DFT may not use (14 atoms): 12 s on 4 vCPUs (Intel Xeon).", "r²SCAN single point, 5 runs (14 atoms): from 13 s (144 k-points, light settings) to 31 s (144 k-points, spin-polarised, light settings) on 4 vCPUs (Intel Xeon), summing to 96 s.", "r²SCAN single point, 19 runs (spin-polarised): from 4 s (14 atoms, 100 k-points, light settings) to 57 s (28 atoms, 144 k-points) on 16 vCPUs, summing to 5.5 min.", "r²SCAN relaxation, 5 runs (spin-polarised): from 18 s (14 atoms, 144 k-points, 6 steps) to 89 s (28 atoms, 80 k-points, 9 steps) on 16 vCPUs, summing to 3.1 min.", "r²SCAN single point with band energies, 2 runs (28 atoms, 98 k-points, spin-polarised): 47 s (bands at 18 k-points) and 49 s (bands at 105 k-points) on 16 vCPUs (Intel Xeon).", "Together these used 2.8 vCPU-hours."]}}